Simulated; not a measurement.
{"step": "H in the O vacancy + H on a nearby anion → the vacancy + H₂, in a cell of charge +2", "site": "a vacancy of O", "place": "1.8 Å into the amorphous SiO₂ from interface 2, amorphous InGaZnO₄ over amorphous SiO₂", "stack": "amorphous SiO₂ on amorphous InGaZnO₄ (model 2)", "series": ["the reactions of one O vacancy (at O100, a vacancy of O) in a stack of amorphous SiO₂ on amorphous InGaZnO₄ (model 2), by the reagent", "the step H in the O vacancy + H on a nearby anion → the vacancy + H₂, in a cell of charge +2, at the O vacancy of amorphous SiO₂ in a stack of amorphous SiO₂ on amorphous InGaZnO₄ (model 2), by its depth at interface 2, amorphous InGaZnO₄ over amorphous SiO₂"], "model": "The clean cell has 245 atoms and is 11.0 × 11.0 Å in the plane. It repeats 14 Å of amorphous InGaZnO₄ and 13 Å of amorphous SiO₂, with no vacuum. The periodic stack has 14 Å of amorphous InGaZnO₄ and 13 Å of amorphous SiO₂, with two abrupt interfaces and no hydrogen. Both glasses were melted and quenched together, with walls to keep their cations from mixing, on the learned potential NEP89, and then annealed on the learned potential PET-MAD, while a restraint kept the layers from polarising along the normal. This one was chosen from 8 that r²SCAN relaxed, by their energies, gaps, built-in fields and odd coordinations. r²SCAN aged it by keeping whichever of 280 local disturbances lowered it, and relaxed its atoms and its period at a fixed area. It is one model of many possible local structures.", "method": "Plane-wave PAW DFT in our DFT code, with waves that fade out about a cutoff of 510 eV and end at 561, the one k-point (¼, ¼, ¼) and 0.01 eV of Gaussian smearing. A model of springs sketched routes for this step, with its possible partners and the sides from which they meet. A learned potential followed those, and proposed 4 routes. The meta-GGA r²SCAN took a single point at each one's top, and relaxed the ends of the lowest 3, with all atoms free in a fixed lattice. It ran a climbing-image nudged elastic band of five inner images on 2 of them, and the one with about the lowest top is given, with a preference for the named bonds and for low ends. The screened hybrid HSE06 then relaxed that route's ends and band again. The values in the double range-separated hybrid HISS are single points on HSE06's structures. A charge's periodic images are removed by this study's own solution of Komsa and Pasquarello's model for layered dielectrics. A band edge is the bulk's in the same functional, lined up by the potential in its layer. Every functional's start, top and end were solved with a search for lower electronic states. This is one step at one site of one model, and another mechanism can be lower. The energies have no vibrations, tunnelling or temperature.", "known_errors": "Against 10 measured activation energies of H₂'s reaction with dangling bonds and of the H's loss, with zero-point terms, HSE06 was 0.35 eV off on average (16% of their size). That missed our marks, but beat predicting no change between like cases. The others' mean misses were: HISS 0.36 eV (17%), r²SCAN 0.39 eV (18%). At the Si and Ge of a channel, its barriers counted from H₂ in the gas were on average 0.33 eV too low (21%), and its energies to free an H atom 0.48 eV too high (18%). Some of the measured barriers count from H₂ dissolved in the oxide, which could move that first error by 0.1 eV (6%) either way. Those are all in Si, SiGe, SiC or SiO₂, and no other material's, passivant's or step's energy was checked. In 162 cases drawn at random, a wider search from another seed found a top over 0.1 eV lower in r²SCAN for 11, by up to 1.05 eV (65% of its barrier). In 124 cases, VASP's r²SCAN barrier on the same structures differed by 0.01 eV on average (0.9%).", "notes": ["The two paths differ in whether Zn59–O131 and In39–O101 change, so some of the functionals' spread may come from that."], "conventions": "The reaction energy is the end's less the start's. Each is this route's own local minimum, with the reactants or the products side by side, and their lowest form can lie well under it. Atoms keep their numbers in the clean stack, but for added ones and the site's own H, which follow those, and z runs across the layers. Each near atom is given in one periodic image, so a bond may cross the cell's edge. An IAO charge is an atom's charge in our DFT code's intrinsic atomic orbitals. This thin cell's gap is wider than the bulk's, so it can hold a carrier on atoms that it would leave in a thick layer.", "bonds_in_HSE06": {"broken": ["Zn59–O131", "O101–H247", "Si162–H246"], "formed": ["In31–O101", "In39–O101", "Si162–O213", "H246–H247"]}, "barrier_eV": {"HSE06": 1.7, "HISS": 1.76, "r²SCAN": 1.55}, "reverse_barrier_eV": {"HSE06": 1.07, "HISS": 1.11, "r²SCAN": 1.12}, "reaction_energy_eV": {"HSE06": 0.63, "HISS": 0.65, "r²SCAN": 0.44}, "agreement_of_the_functionals": {"spread_of_the_barrier": "0.21 eV, or 12% of HSE06's barrier", "all_give_the_reaction_energy_one_sign": true}, "paths": {"HSE06": {"distance_along_it_angstrom": [0.0, 1.5, 2.92, 4.04, 5.51, 6.3, 7.48], "uncorrected_energy_eV": [0.0, 0.12, 0.24, 1.63, 1.32, 0.69, 0.55], "lengths_angstrom": {"In31–O101": [2.93, 2.73, 2.58, 2.16, 2.21, 2.27, 2.29], "In31–H246": [3.12, 3.31, 3.33, 3.29, 3.36, 3.32, 3.78], "In39–O101": [2.61, 3.36, 3.68, 3.57, 2.54, 2.36, 2.31], "Zn59–O131": [2.26, 2.25, 2.29, 2.3, 2.36, 2.42, 2.57], "O101–H247": [0.98, 0.97, 0.97, 1.87, 2.9, 2.99, 3.29], "Si162–O213": [3.56, 3.53, 3.47, 3.25, 2.46, 1.87, 1.81], "Si162–H246": [1.48, 1.48, 1.49, 1.84, 2.69, 3.12, 3.72], "H246–H247": [2.87, 2.41, 1.62, 0.8, 0.75, 0.75, 0.74]}}, "r²SCAN": {"distance_along_it_angstrom": [0.0, 1.15, 2.33, 3.1, 4.15, 5.85, 7.19], "uncorrected_energy_eV": [0.0, 0.09, 0.25, 0.27, 1.5, 0.73, 0.38], "lengths_angstrom": {"In31–O101": [2.89, 2.72, 2.68, 2.51, 2.16, 2.23, 2.27], "In31–H246": [3.06, 3.18, 3.28, 3.3, 3.29, 3.31, 3.66], "O101–H247": [0.98, 0.98, 0.97, 0.98, 1.9, 2.86, 3.19], "Si162–O213": [3.54, 3.53, 3.51, 3.44, 3.19, 2.01, 1.81], "Si162–H246": [1.48, 1.47, 1.49, 1.5, 1.86, 2.95, 3.71], "H246–H247": [2.86, 2.54, 1.79, 1.57, 0.79, 0.74, 0.74]}}}, "hydrogen's_vibrations_in_r²SCAN": {"moving_atoms_with_all_others_held": ["H246", "H247"], "harmonic_modes_per_cm": {"start": [770, 825, 912, 1084, 2179, 3304], "top": [324, 488, 639, 791, 1059, 3611], "end": [143, 218, 305, 357, 385, 4377]}, "note": "The top's unstable mode needs atoms that are held here, so it isn't among these, and the top's zero-point term keeps a mode too many.", "zero_point_energy_to_add_eV": {"barrier": {"H": -0.134, "D": -0.095}, "reverse_barrier": {"H": 0.07, "D": 0.049}, "reaction_energy": {"H": -0.204, "D": -0.144}}}, "rates": {"about": "Estimates as (kT/h) exp(−barrier/kT), with any zero-point term above, and with no entropy or tunnelling. They are for atoms that already lie as at that end, so the supply of a reactant isn't in them. A barrier under 0.15 eV has none, nor has a path with no top between its ends, or an end that is held or that lies over a dip. The isotope ratio is from the harmonic partition functions of the modes above. An error of 0.1 eV is a factor of 18 at 125 °C, and of 6 at 400 °C.", "forward at 125 °C": {"log10_per_second": {"HSE06": -6.9, "HISS": -7.7, "r²SCAN": -5.0}, "spread_in_decades": 2.7, "rate_over_that_with_D_for_every_moving_H": 2.3}, "forward at 400 °C": {"log10_per_second": {"HSE06": 1.4, "HISS": 1.0, "r²SCAN": 2.5}, "spread_in_decades": 1.5, "rate_over_that_with_D_for_every_moving_H": 1.4}, "reverse at 125 °C": {"log10_per_second": {"HSE06": -1.5, "HISS": -2.0, "r²SCAN": -2.1}, "spread_in_decades": 0.6, "rate_over_that_with_D_for_every_moving_H": 0.9}, "reverse at 400 °C": {"log10_per_second": {"HSE06": 4.6, "HISS": 4.3, "r²SCAN": 4.2}, "spread_in_decades": 0.4, "rate_over_that_with_D_for_every_moving_H": 1.1}}, "electrons_in_HSE06": {"gap of amorphous InGaZnO₄, eV": 2.62, "start": {"iao_charges": {"H246": -0.22, "H247": 0.4, "Si162": 1.6, "In31": 1.25, "O101": -0.8}}, "top": {"iao_charges": {"H246": 0.0, "H247": 0.14, "Si162": 1.84, "In31": 1.24, "O101": -0.93}}, "end": {"iao_charges": {"H246": 0.03, "H247": -0.03, "Si162": 1.85, "In31": 1.27, "O101": -0.9}}}, "ends_in_HSE06": {"start": [{"atom": "H246", "bonds_angstrom": {"Si162": 1.479}}, {"atom": "H247", "bonds_angstrom": {"O101": 0.977}}, {"atom": "Si162", "bonds_angstrom": {"H246": 1.479, "O114": 1.587, "O216": 1.611, "O196": 1.617}, "bond_angles_degrees": [103.7, 108.5, 108.8, 109.3, 109.9, 116.4]}, {"atom": "In31", "bonds_angstrom": {"O124": 2.066, "O68": 2.066, "O227": 2.093, "O217": 2.162, "O198": 2.262}}, {"atom": "O101", "bonds_angstrom": {"H247": 0.977, "Si161": 1.66}, "bond_angles_degrees": [112.8]}], "end": [{"atom": "H246", "bonds_angstrom": {"H247": 0.744}}, {"atom": "H247", "bonds_angstrom": {"H246": 0.744}}, {"atom": "Si162", "bonds_angstrom": {"O196": 1.571, "O114": 1.582, "O216": 1.588, "O213": 1.807}, "bond_angles_degrees": [95.7, 105.3, 107.5, 109.2, 118.6, 120.7]}, {"atom": "In31", "bonds_angstrom": {"O68": 2.064, "O124": 2.111, "O217": 2.114, "O227": 2.281, "O101": 2.286, "O198": 2.339}}, {"atom": "O101", "bonds_angstrom": {"Si161": 1.616, "In31": 2.286, "In39": 2.307}, "bond_angles_degrees": [99.0, 113.3, 147.4]}]}, "near_atoms_in_HSE06_angstrom": {"start": {"H247": [-0.61, -0.53, 2.39], "H246": [0.08, 0.36, -0.25], "O101": [-0.16, -1.39, 2.4], "Si162": [0.97, 0.49, -1.42], "O216": [2.21, -0.52, -1.24], "O198": [0.89, 2.48, 0.98], "O114": [0.15, 0.1, -2.72], "Si161": [-1.01, -2.57, 1.58], "In31": [1.68, 0.88, 2.38], "O201": [-0.86, -2.58, -0.02], "O196": [1.66, 1.95, -1.42], "O217": [-0.43, 1.27, 2.68], "O124": [2.85, -0.47, 1.34], "O240": [-1.73, 2.65, 0.74], "Si141": [-0.54, 2.63, 1.78], "Si159": [3.42, -0.52, -0.21], "O223": [-2.57, -2.2, 1.89], "O232": [-1.38, -2.1, -2.48], "Si175": [1.64, 3.19, -0.37], "Si173": [-2.0, -2.76, -1.18], "Si150": [-0.77, -0.98, -3.48], "O137": [-0.34, -3.95, 2.13], "O68": [1.93, -0.05, 4.21], "O227": [2.57, 2.48, 3.38], "O74": [-3.17, 0.9, 3.69], "In21": [-1.46, 1.31, 4.65], "O132": [0.47, 3.62, -3.75], "O213": [2.45, 2.0, -4.27], "O236": [2.16, -2.98, 3.72], "In39": [0.74, -1.95, 4.78], "Si167": [2.06, 3.57, -4.12], "Zn53": [3.55, 1.27, 4.61], "Zn59": [3.95, -0.93, 10.82], "O131": [4.84, -1.59, 12.78]}, "top, those over 0.1 Å from the start": {"H247": [0.0, 0.0, 0.0], "H246": [-0.28, 0.59, -0.46], "O101": [0.17, -0.98, 1.59], "Si162": [1.13, 0.57, -1.64], "O216": [2.15, -0.44, -1.03], "Si161": [-0.77, -2.26, 1.42], "In31": [1.34, 0.65, 2.4], "O201": [-0.86, -2.76, -0.13], "O196": [1.6, 2.05, -1.47], "O217": [-0.52, 1.61, 2.81], "O124": [2.99, -0.36, 1.47], "O240": [-1.7, 2.83, 0.71], "Si141": [-0.54, 2.87, 1.79], "Si159": [3.47, -0.46, -0.07], "O223": [-2.34, -1.93, 1.83], "O137": [-0.17, -3.58, 2.23], "O68": [1.85, -0.09, 4.25], "O227": [2.44, 2.41, 3.3], "O236": [2.28, -2.93, 3.83], "In39": [0.81, -2.01, 4.94], "Zn53": [3.46, 1.29, 4.56]}, "end, those over 0.1 Å from the start": {"H247": [-0.87, 0.09, -0.36], "H246": [-1.32, 0.68, -0.32], "O101": [0.15, -1.28, 2.46], "Si162": [1.72, 0.93, -2.46], "O216": [2.56, -0.18, -1.7], "O198": [0.85, 2.41, 0.89], "O114": [0.36, 0.3, -2.95], "Si161": [-0.77, -2.36, 1.69], "In31": [1.37, 0.65, 2.33], "O201": [-0.65, -2.47, 0.06], "O196": [1.74, 2.18, -1.52], "O217": [-0.52, 1.51, 2.73], "O124": [2.77, -0.35, 1.11], "O240": [-1.69, 2.87, 0.7], "Si141": [-0.5, 2.81, 1.76], "Si159": [3.49, -0.37, -0.36], "O223": [-2.37, -2.05, 1.94], "O232": [-1.12, -1.92, -2.36], "Si173": [-1.78, -2.66, -1.1], "Si150": [-0.64, -0.88, -3.48], "O137": [-0.21, -3.82, 2.21], "O227": [2.47, 2.42, 3.25], "O132": [0.52, 3.53, -3.62], "O213": [2.48, 1.76, -3.88], "O236": [2.31, -2.92, 3.75], "In39": [0.7, -1.91, 4.6], "Si167": [2.11, 3.51, -3.91], "Zn53": [3.49, 1.3, 4.5], "Zn59": [3.78, -0.85, 10.65]}}, "other_routes_in_r²SCAN": ["Its top lies 0.01 eV over the given one's."], "run_times": ["r²SCAN relaxation in our DFT code (245 atoms): 64 s on 16 vCPUs (AMD EPYC).", "r²SCAN single point with a search for lower states in our DFT code, 4 runs (245 to 246 atoms): 119 to 401 s each on 16 vCPUs (AMD EPYC, Intel Xeon).", "sketches of the reaction's routes from a model of springs: 3 s on 2 vCPUs (AMD EPYC).", "searches for saddles and their ends with a learned potential, and not DFT (246 atoms): 44 s on one shared H100.", "r²SCAN single point in our DFT code, 4 runs (246 atoms): 39 to 129 s each on 16 vCPUs (AMD EPYC, Intel Xeon).", "r²SCAN relaxation of a reaction's end in our DFT code, 6 runs (246 atoms): 103 to 180 s each on 16 vCPUs (AMD EPYC, Intel Xeon).", "r²SCAN elastic band in our DFT code, 2 runs (246 atoms): 1,097 to 1,327 s each on 16 vCPUs (AMD EPYC, Intel Xeon).", "HSE06 relaxation in our DFT code (245 atoms): 499 s on 16 vCPUs (AMD EPYC).", "HSE06 single point with a search for lower states in our DFT code, 4 runs (245 to 246 atoms): 36 to 44 s each on one H200.", "HSE06 relaxation of a reaction's end in our DFT code, 2 runs (246 atoms): 20 to 24 s each on one H200.", "HSE06 elastic band in our DFT code (246 atoms): 139 s on one H200.", "HISS single point with a search for lower states in our DFT code, 4 runs (245 to 246 atoms): 54 to 61 s each on one H200.", "r²SCAN displacements of hydrogen in our DFT code, 3 runs (246 atoms): 282 to 319 s each on 16 vCPUs (AMD EPYC)."]}